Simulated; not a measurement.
{"formula": "Rb2TcIBr5", "space_group": "I4mm", "property": "effective masses", "method": {"name": "r²SCAN+rVV10 without spin–orbit coupling or phonons, as the bare bands' conductivity masses, averaged over each edge's carriers at 300 K", "program": "The DFT code and BoltzTraP2 26.3.1", "known_error": "We have no test on magnets, whose masses depend strongly on the functional."}, "notes": ["A carrier's mass is the harmonic mean over directions.", "The distance to the next band is the least at one k-point, among the states within 0.1 eV of the edge.", "Spin–orbit coupling on its heavy atoms can change the masses markedly.", "Spin–orbit coupling splits a degenerate valence top, and can make the holes' density-of-states mass lighter.", "The moments are held in their order, which a real crystal may have lost at 300 K. Another order, even of nearly the same energy, can halve or double a heavy mass.", "Values are capped at 50 mₑ. A heavier mass is only rough, and the interpolation's noise can make it far too light.", "The remaining notes are on the crystal's structure and ground state.", "Without a U, the gap in r²SCAN+rVV10 of a compound with moments on an open d shell can be several times too narrow.", "With spin–orbit coupling a gap in r²SCAN+rVV10 is usually too narrow, so it needn't be nearer the real one than the gap without.", "r²SCAN+rVV10 can choose the wrong magnetic order, or give one to a crystal that really has none."], "structure": {"cell": {"a": 7.469, "c": 10.618}, "sites": [["Rb", "4b", 0, 0.5, 0], ["Tc", "2a", 0, 0, 0.2485], ["I", "2a", 0, 0, 0.5042], ["Br", "2a", 0, 0, 0.0092], ["Br", "8c", 0.2385, 0.2385, 0.2506]], "relaxed_in": "r²SCAN+rVV10", "starting_structure": "a calculated one from the Alexandria database"}, "values": {"electron_mass_mₑ": 2.1, "electron_masses_by_direction_mₑ": {"in the ab plane": 1.4, "along c": "over 50"}, "electron_density_of_states_mass_mₑ": 2.9, "effective_density_of_conduction_states_at_300_K_per_cm3": 1.3e+20, "distance_to_the_next_conduction_band_of_its_spin_eV": 0.07, "hole_mass_mₑ": 1.2, "hole_masses_by_direction_mₑ": {"in the ab plane": 1.5, "along c": 0.83}, "hole_density_of_states_mass_mₑ": 2.9, "effective_density_of_valence_states_at_300_K_per_cm3": 1.2e+20, "distance_to_the_next_valence_band_of_its_spin_eV": 0.0}, "ground_state": {"method": "r²SCAN+rVV10", "program": "dft", "energy_above_hull_meV_per_atom": 8, "magnetic_order": "antiferromagnetic"}, "notes_on_the_results": {"notes": ["Electrons: 1.43 mₑ in the ab plane and 73 along c, with a harmonic mean of 2.12. Their density-of-states mass, with all bands and valleys, is 2.94 mₑ. At the edge's own wavevector, the next band of its spin lies 0.22 eV higher. Among the states within 0.1 eV of the edge, that vertical distance falls to about 0.07 eV.", "Two bands of one spin meet at the valence top, to within 5 meV.", "The magnetic cell is twice as large as the crystal's primitive cell. That folds the bands, so the next band can be the same one, brought from another wavevector."]}, "run_times": {"this_property": ["r²SCAN+rVV10 single point with band energies, 7 runs (18 atoms, 64 k-points, spin-polarised): from 19 s (bands at 18 k-points) to 2.0 min (bands at 320 k-points) on 16 vCPUs, summing to 7.4 min.", "BoltzTraP2, band interpolation and Boltzmann transport (18 atoms, 20 bands, 383 irreducible k-points): 11 s on 4 vCPUs (AMD EPYC).", "Together these used 2.0 vCPU-hours."]}}